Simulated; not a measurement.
{"conductor": "Ir (fcc)", "space_group": "Fm-3m (225)", "shape": "a free-standing (100) film", "atoms_in_the_bare_cut's_repeat": "Ir4", "cover_on_the_upper_face": "N", "nominal_thickness_nm_at_r²SCAN's_lattice": 0.77, "series": ["The (100) films of Ir (fcc), with N on the upper face", "Covers on the 0.77 nm (100) film of Ir (fcc)"], "about": "The ballistic conductance counts the channels that are open along the current, with the atoms at rest. It's the most that this perfect periodic structure could pass, with ideal contacts, and isn't a resistivity: a real line conducts far less once it's longer than a mean free path, and roughness can scatter its surface's states most.", "method": "Plane-wave PAW DFT in VASP, in r²SCAN, PBEsol, RPBE and PBEsol+SOC, at 450 eV, with the datasets N and Ir, about 13 Å of vacuum and no dipole correction. The structure is r²SCAN's, and in PBEsol and RPBE it's scaled evenly to that method's own bulk volume, without being relaxed again. PBEsol+SOC adds spin–orbit coupling to PBEsol's converged potential, without further self-consistency. The self-consistent run, which gives the work function, has a Gaussian smearing of 0.06 eV, and k-points that span 60 Å or more. In its fixed potential we took the bands and their slopes at 678 k-points in r²SCAN, on a mesh that is 3 times as fine near the Fermi level. Our own script then continued each level linearly across its cell of that mesh, found the chemical potential at 300 K, and averaged the number of open channels over the electrons' energies. The bulk's values are calculated likewise, along the same direction. The nominal thickness is that of a layer that holds the conductor's atoms at the bulk's mean volume for an atom. The adsorption energy is over the bare film and half of a molecule of N2, at 0 K and with no zero-point energy, so a negative one binds. 1 fΩ m² is 10⁻¹⁵ Ω m², and one quantum is 77.5 µS.", "structure_found_by": "It's a flat cut through the crystal. It keeps r²SCAN's bulk lattice along its plane, in the shortest repeat. PBEsol relaxed all its atoms, both as cut and from a shaken start with no symmetry. The shaken one ended no lower, to within 4 meV, so r²SCAN then relaxed the other. Longer repeats and other packings weren't searched, so it needn't be the lowest form, and a real film might reconstruct or break up. One N atom in each 2 of those repeats was then set on the upper face at 6 places in turn, and the whole film was shaken and relaxed in PBEsol. Those ended up to 1.16 eV apart, and r²SCAN relaxed the lowest, in any symmetry that it nearly had and that cost it no energy. It did the same for the next that was over 0.02 eV higher, and this is the lower of the two. Other coverages, other orders and starts beneath the face weren't tried. The cover has one atom in every 2 repeats of the bare film, or 6.7 per nm². It's perfectly ordered, so it changes the bands but scatters nothing. Its atoms lie 3.9 Å apart, in rows that are 3.9 Å apart and run at 45° to [011] and 0° to [001]. r²SCAN's relaxation has 0.1 eV of smearing, and k-points that span 40 Å or more. With those it also tried a start with parallel moments and one with mixed signs. No moment of 0.1 μB stayed that lowers the cell by 3 meV, so the final runs start with no spin.", "tests": "Our sums gave free electrons' exact conductance within 1% in one, two and three dimensions, but they can miscount at a node or a small gap, usually upwards, unless the mesh there is very fine. Several metals' bulk conductances are within about 1% of those that a second code, our DFT code, gave by another method, and CoSi's and CuAl2's within 3%. A finer mesh moved most tested bulks' by at most about 1%. In seven films, of Cu, Ru, Mo, NiAl, MoP, CoSi and NbAs, a cutoff of 600 eV, 5 Å more vacuum, denser k-points or a finer mesh for the bands moved r²SCAN's conductance by at most 1.1%, its excess energy by 0.4% and its work function by 0.03 eV (0.7%). ", "lab_check": "The conductance hasn't been checked against measurements. The work functions missed our check, on 24 clean faces of ten elements, in films of 1.5 nm or more, against Derry, Kern and Worth's recommended values (as arXiv:1902.07811 quotes them). On average r²SCAN's were 0.28 eV (5.9%) off, PBEsol's 0.20 eV (4.2%) and RPBE's 0.41 eV (8.7%), mostly too low, where our mark was 5%. Their changes between faces were 38 to 43% off, against a mark of 35%, though about 89% had the right sign.", "results": {"r²SCAN": {"ballistic_conductance_along": {"[011]": {"in_quanta_of_2e2_over_h_per_nm_of_width": 11.8, "per_area_of_the_cross_section_per_fOhm_m2": 1.18, "the_bulk's_per_fOhm_m2": 2.01, "over_the_bulk's": 0.589, "over_the_bare_film's": 0.524, "quanta_with_the_chemical_potential_shifted_by_eV": {"-0.2": 13.9, "-0.1": 13.1, "+0.1": 11.9, "+0.2": 13.3}, "conductivity_over_the_bulk's_if_all_states_had_one_lifetime": 0.411}, "[001]": {"in_quanta_of_2e2_over_h_per_nm_of_width": 13.0, "per_area_of_the_cross_section_per_fOhm_m2": 1.31, "the_bulk's_per_fOhm_m2": 2.02, "over_the_bulk's": 0.647, "over_the_bare_film's": 0.572, "quanta_with_the_chemical_potential_shifted_by_eV": {"-0.2": 14.6, "-0.1": 14.1, "+0.1": 13.1, "+0.2": 14.4}, "conductivity_over_the_bulk's_if_all_states_had_one_lifetime": 0.411}}, "density_of_states_at_the_chemical_potential_per_eV_and_atom_of_the_conductor": 0.966, "the_bulk's_density_of_states": 0.876, "mean_of_the_two_faces'_work_functions_eV": 5.46, "adsorption_energy_eV_per_atom": -0.15}, "PBEsol": {"lengths_scaled_by": 0.9951, "ballistic_conductance_along": {"[011]": {"in_quanta_of_2e2_over_h_per_nm_of_width": 12.0, "per_area_of_the_cross_section_per_fOhm_m2": 1.21, "the_bulk's_per_fOhm_m2": 2.04, "over_the_bulk's": 0.592, "over_the_bare_film's": 0.533, "quanta_with_the_chemical_potential_shifted_by_eV": {"-0.2": 14.0, "-0.1": 13.9, "+0.1": 12.0, "+0.2": 13.3}, "conductivity_over_the_bulk's_if_all_states_had_one_lifetime": 0.403}, "[001]": {"in_quanta_of_2e2_over_h_per_nm_of_width": 13.1, "per_area_of_the_cross_section_per_fOhm_m2": 1.33, "the_bulk's_per_fOhm_m2": 2.06, "over_the_bulk's": 0.645, "over_the_bare_film's": 0.577, "quanta_with_the_chemical_potential_shifted_by_eV": {"-0.2": 14.6, "-0.1": 14.8, "+0.1": 13.3, "+0.2": 14.4}, "conductivity_over_the_bulk's_if_all_states_had_one_lifetime": 0.403}}, "density_of_states_at_the_chemical_potential_per_eV_and_atom_of_the_conductor": 0.996, "the_bulk's_density_of_states": 0.895, "mean_of_the_two_faces'_work_functions_eV": 5.49, "adsorption_energy_eV_per_atom": -0.42}, "RPBE": {"lengths_scaled_by": 1.0091, "ballistic_conductance_along": {"[011]": {"in_quanta_of_2e2_over_h_per_nm_of_width": 11.8, "per_area_of_the_cross_section_per_fOhm_m2": 1.17, "the_bulk's_per_fOhm_m2": 1.99, "over_the_bulk's": 0.589, "over_the_bare_film's": 0.531, "quanta_with_the_chemical_potential_shifted_by_eV": {"-0.2": 13.5, "-0.1": 13.3, "+0.1": 12.1, "+0.2": 13.6}, "conductivity_over_the_bulk's_if_all_states_had_one_lifetime": 0.405}, "[001]": {"in_quanta_of_2e2_over_h_per_nm_of_width": 13.0, "per_area_of_the_cross_section_per_fOhm_m2": 1.3, "the_bulk's_per_fOhm_m2": 2.01, "over_the_bulk's": 0.647, "over_the_bare_film's": 0.578, "quanta_with_the_chemical_potential_shifted_by_eV": {"-0.2": 14.2, "-0.1": 14.3, "+0.1": 13.3, "+0.2": 14.7}, "conductivity_over_the_bulk's_if_all_states_had_one_lifetime": 0.405}}, "density_of_states_at_the_chemical_potential_per_eV_and_atom_of_the_conductor": 1.06, "the_bulk's_density_of_states": 0.967, "mean_of_the_two_faces'_work_functions_eV": 5.26, "adsorption_energy_eV_per_atom": 0.23}, "PBEsol+SOC": {"lengths_scaled_by": 0.9951, "ballistic_conductance_along": {"[011]": {"in_quanta_of_2e2_over_h_per_nm_of_width": 12.0, "per_area_of_the_cross_section_per_fOhm_m2": 1.22, "the_bulk's_per_fOhm_m2": 1.94, "over_the_bulk's": 0.627, "over_the_bare_film's": 0.652, "quanta_with_the_chemical_potential_shifted_by_eV": {"-0.2": 12.5, "-0.1": 12.8, "+0.1": 11.3, "+0.2": 10.9}, "conductivity_over_the_bulk's_if_all_states_had_one_lifetime": 0.364}, "[001]": {"in_quanta_of_2e2_over_h_per_nm_of_width": 12.5, "per_area_of_the_cross_section_per_fOhm_m2": 1.26, "the_bulk's_per_fOhm_m2": 1.95, "over_the_bulk's": 0.648, "over_the_bare_film's": 0.685, "quanta_with_the_chemical_potential_shifted_by_eV": {"-0.2": 12.5, "-0.1": 13.1, "+0.1": 12.0, "+0.2": 11.5}, "conductivity_over_the_bulk's_if_all_states_had_one_lifetime": 0.364}}, "density_of_states_at_the_chemical_potential_per_eV_and_atom_of_the_conductor": 1.21, "the_bulk's_density_of_states": 0.91}}, "agreement_on_the_conductance_per_area": {"[011]": {"range_across_methods_as_percent_of_their_mean": 4, "it_is": "below the bulk's in every method"}, "[001]": {"range_across_methods_as_percent_of_their_mean": 5, "it_is": "below the bulk's in every method"}}, "inside_the_film": {"about": "In r²SCAN. The shares of the conductance along [011] weigh each state by its projections on the atoms' spheres, which favour d orbitals.", "layers": 4, "spacings_of_the_top_layers_in_the_bulk_and_here_A": [[1.926, 2.013], [1.926, 1.893], [1.926, 1.834]], "the_cover": {"atoms_per_nm2": 6.7, "height_over_the_conductor's_highest_atom_A": 0.81, "bonds_within_1.25_times_its_shortest_A": {"Ir": [2.09, 2.09, 2.09, 2.09]}, "percent_of_the_conductance": 1.6}, "percent_of_the_conductance_by_layer_from_the_top": [["Ir2", 20.3], ["Ir2", 23.9], ["Ir2", 25.0], ["Ir2", 29.2]]}, "structure_in_r²SCAN": {"repeat_A": [[2.724, 2.724, 0.0], [-2.724, 2.724, 0.0]], "currents'_directions": {"[011]": [1.0, 0.0, 0.0], "[001]": [0.707, 0.707, 0.0]}, "atoms_A": [["Ir", 1.353, 1.369, 7.575], ["Ir", -0.009, 0.007, 9.406], ["Ir", 1.353, 1.369, 11.293], ["Ir", -0.009, 0.007, 13.313], ["Ir", 1.353, 4.093, 7.569], ["Ir", -0.009, 2.731, 9.406], ["Ir", 1.353, 4.093, 11.305], ["Ir", -0.009, 2.731, 13.313], ["N", 1.353, 1.369, 14.119]]}, "run_times": ["r²SCAN relaxation of a bulk crystal, in VASP, 2 runs (1 atoms): 13 to 29 s each on 16 vCPUs (AMD EPYC).", "r²SCAN bands of a bulk crystal, in VASP (1 atoms): 200 s on 16 vCPUs (AMD EPYC).", "PBEsol relaxation of a bulk crystal, in VASP, 2 runs (1 atoms): 6 to 26 s each on 16 vCPUs (AMD EPYC).", "PBEsol bands of a bulk crystal, in VASP (1 atoms): 95 s on 16 vCPUs (AMD EPYC).", "RPBE relaxation of a bulk crystal, in VASP, 2 runs (1 atoms): 7 to 15 s each on 16 vCPUs (AMD EPYC).", "RPBE bands of a bulk crystal, in VASP (1 atoms): 379 s on 16 vCPUs (AMD EPYC).", "PBEsol bands with spin–orbit coupling of a bulk crystal, in VASP (1 atoms): 740 s on 16 vCPUs (AMD EPYC).", "PBEsol relaxation of a film, in VASP, 10 runs (4 to 9 atoms): 28 to 966 s each on 16 vCPUs (AMD EPYC, Intel Xeon).", "r²SCAN relaxation of a film, in VASP, 3 runs (4 to 9 atoms): 76 to 522 s each on 16 vCPUs (AMD EPYC, Intel Xeon).", "r²SCAN single point of a film, in VASP, 7 runs (4 to 9 atoms): 80 to 1,049 s each on 16 vCPUs (AMD EPYC, Intel Xeon).", "r²SCAN bands of a film, in VASP, 2 runs (4 to 9 atoms): 722 to 2,167 s each on 16 vCPUs (AMD EPYC, Intel Xeon).", "r²SCAN single point of a bulk crystal, in VASP (1 atoms): 42 s on 16 vCPUs (Intel Xeon).", "PBEsol bands of a film, in VASP, 2 runs (4 to 9 atoms): 421 to 1,474 s each on 16 vCPUs (AMD EPYC).", "PBEsol single point of a bulk crystal, in VASP (1 atoms): 30 s on 16 vCPUs (Intel Xeon).", "RPBE bands of a film, in VASP, 2 runs (4 to 9 atoms): 466 to 1,210 s each on 16 vCPUs (AMD EPYC, Intel Xeon).", "RPBE single point of a bulk crystal, in VASP (1 atoms): 15 s on 16 vCPUs (AMD EPYC).", "PBEsol bands with spin–orbit coupling of a film, in VASP, 2 runs (4 to 9 atoms): 2,646 to 5,740 s each on 16 vCPUs (Intel Xeon).", "r²SCAN relaxation of a molecule, in VASP, 2 runs (2 atoms): 21 to 35 s each on 16 vCPUs (AMD EPYC).", "r²SCAN single point of a molecule, in VASP (2 atoms): 20 s on 16 vCPUs (AMD EPYC).", "PBEsol single point of a film, in VASP (4 atoms): 22 s on 16 vCPUs (AMD EPYC).", "PBEsol relaxation of a molecule, in VASP, 2 runs (2 atoms): 8 to 25 s each on 16 vCPUs (AMD EPYC, Intel Xeon).", "PBEsol single point of a molecule, in VASP (2 atoms): 11 s on 16 vCPUs (AMD EPYC).", "RPBE single point of a film, in VASP (4 atoms): 18 s on 16 vCPUs (AMD EPYC).", "RPBE relaxation of a molecule, in VASP, 2 runs (2 atoms): 7 to 18 s each on 16 vCPUs (AMD EPYC, Intel Xeon).", "RPBE single point of a molecule, in VASP (2 atoms): 19 s on 16 vCPUs (AMD EPYC)."]}